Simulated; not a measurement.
{"fragment": "Hacac", "formula": "C5H8O2", "abbreviations": {"Hacac": "acetylacetone (enol), C5H8O2"}, "face": "Ni₂Al₃(10-11)", "about": "Part of a network of reactions for the thermal atomic layer deposition of Ni2Al3 on itself. The slab was cut from the crystal at rev-vdW-DF2's lattice (a = 4.023, c = 4.895 Å), and is 8.5 Å thick, with its lowest 56% of atoms held and Al outermost. In rev-vdW-DF2 it had the lowest surface energy of 27 endings of 9 low-index faces that aren't polar, each in its smallest cell, at chemical potentials midway between those of the film's equilibria with its two neighbouring solids. In rev-vdW-DF2's tests of this slab with Cl, CO and an adatom, a finer k-mesh than the energies' moved an energy of adsorption by up to 0.01 eV (0.9%), a wider cell (where the site was the same) by 0.01 eV (0.9%), and more held layers by 0.04 eV (2.9%), where the percentages are of those energies' mean size.", "method": "Plane-wave PAW DFT. rev-vdW-DF2 made the structures and vibrations, from starts that learned potentials proposed, and r²SCAN+rVV10, optB88-vdW and RPBE are single points on those structures. optB88-vdW is close kin to rev-vdW-DF2, so their agreement shows little, and RPBE has no dispersion, so it binds large fragments too weakly. A star marks what is adsorbed. Each fragment is alone in its cell on a clean face, where a film that grows is crowded and rough. Energies are electronic, with no zero-point energy unless they say so. The slab is Al60Ni30, with its lowest 50 atoms held, in a cell of 1.21 nm² by 25 Å, with a dipole correction. Its k-mesh is 2×2 shifted for structures and 3×3 for energies, which are extrapolated from a Gaussian smearing of 0.2 eV. Each energy had a search for lower electronic states. rev-vdW-DF2's also tested for a magnet, and the other methods have spin only where it found one. Free molecules and solids were relaxed in rev-vdW-DF2 too, in cells and meshes of their own, and each method has one cutoff for them and the slab. Atoms count as bonded within 1.22 times the sum of their covalent radii plus 0.1 Å, and hollows of different stacking aren't told apart. Wavenumbers are with the slab held still, so by the reduced mass the stretch of a bond to one of its atoms is too low, by up to about half where that atom is much the lighter.", "search": "The learned potential PET-MAD relaxed 112 starts, which were made by docking it at random sites. It then tried 96 changes to the lowest. Another learned potential relaxed 144 more starts. DFT relaxed 5 of the proposed structures.", "known_errors": ["Against 9 binding energies of H, O and small molecules on Ru, Rh and Ir, derived from measurements, the mean absolute error was 0.33 eV (29% of the mean size) in rev-vdW-DF2, 0.49 (43%) in r²SCAN+rVV10, 0.33 (29%) in optB88-vdW and 0.29 (25%) in RPBE. In rev-vdW-DF2, all of them were too strong. RPBE's error is mostly that of NH₃ and two alkanes, which it binds too weakly or not at all. In rev-vdW-DF2, 7 differences between them of over 0.2 eV (0.61 on average) were 25% off, and 100% had the right sign. So rev-vdW-DF2 missed our pass mark (0.2 eV and 25%, with differences under 50% off and 85% right in sign). Trends between faces are barely tested. No measured case had a halogen, a precursor or a large ligand, or was on Mo or a compound.", "A random 75 early fragments were searched again, about three times as hard and from another seed. In rev-vdW-DF2 that found a state over 0.1 eV lower (3% of a mean formation energy) in 6 of them, by at most 0.8 eV. The larger ones among them had had about 50 to 65 starts on PET-MAD, where later ones have 112."], "first_starts_that_became_something_else_on_PET-MAD": {"CH3CCHC(CH3)O* + OH*": 5, "acac* + H*": 2, "CH3CCHC(CH3)OH* + O*": 1}, "adsorption_energy_eV": {"reaction": "Hacac(g) → Hacac*", "rev-vdW-DF2": -2.82, "r²SCAN+rVV10": -3.08, "optB88-vdW": -2.97, "RPBE": -1.48, "range": "1.60 eV, 62% of their mean size (0.26 eV without RPBE)", "signs": "agree"}, "formation_energy_eV": {"reaction": "5 CH4(g) + 2 H2O(g) → Hacac* + 8 H2(g)", "rev-vdW-DF2": 2.47, "r²SCAN+rVV10": 2.94, "optB88-vdW": 2.25, "RPBE": 4.63, "range": "2.38 eV, 77% of their mean size (0.69 eV without RPBE)", "signs": "agree"}, "desorption": {"about": "Whole, by detailed balance with an ideal gas, assuming that every collision sticks with no barrier, on 15 sites a nm². It may react sooner. The adsorbate's atoms vibrate harmonically on a rigid slab, with imaginary modes and those under 50 cm⁻¹ raised to that, which understates the entropy of what is loosely bound.", "°C": [200, 300, 400], "rev-vdW-DF2_zero_point_change_on_adsorbing_eV": 0.01, "free_energy_of_adsorption_at_10_Pa_eV": {"rev-vdW-DF2": [-1.3, -0.99, -0.68], "r²SCAN+rVV10": [-1.56, -1.25, -0.94], "optB88-vdW": [-1.45, -1.14, -0.83], "RPBE": [0.04, 0.35, 0.66]}, "log10_rate_constant_per_s": {"rev-vdW-DF2": [-10.0, -4.9, -1.3], "r²SCAN+rVV10": [-12.7, -7.1, -3.2], "optB88-vdW": [-11.6, -6.2, -2.4], "RPBE": [4.3, 6.9, 8.8], "range": [17.0, 14.0, 12.0], "range_without_RPBE": [2.7, 2.2, 1.9]}}, "in_rev-vdW-DF2": {"bonded": "O to 1 Al (×2); C to 1 Al", "bonds_to_the_slab_Å": {"O6–Al(s)": [1.85], "C9–Al(s)": [2.1], "O14–Al(s)": [1.92]}, "own_bonds_Å": {"C1–C5": 1.5, "C5–O6": 1.38, "C5–C7": 1.37, "C7–C9": 1.49, "C9–C10": 1.52, "C9–O14": 1.52}, "bader_charge_e": -1.67, "bader_charges_e": {"C1": 0.03, "C5": 0.47, "O6": -1.33, "C7": -0.12, "C9": -0.17, "C10": 0.03, "O14": -1.23}, "work_function_eV": {"clean": 3.87, "with_it": 3.57}, "largest_move_of_a_slab_atom_Å": 0.23, "wavenumbers_cm-1": "82 91 126 151 181 196 235 240 256 310 358 390 420 450 506 568 669 700 797 846 881 917 991 1001 1007 1065 1135 1162 1285 1347 1350 1406 1414 1424 1438 1447 1567 2864 2905 2917 2964 2967 2996 3025 3070", "poses_and_their_eV_above_it_on_the_structures_mesh": [["O to 1 Al (×2); C to 1 Al", 0.0], ["O to 1 Al (×2); C to 1 Al", 0.09], ["O to 1 Al (×2); C to 1 Al", 0.13], ["O to 1 Al (×2); C to 1 Al", 0.22], ["C to 1 Al (×3); O to 2 Al; O to 1 Al", 0.24]], "structure_Å": "C1 0.00 0.00 3.28; H2 0.24 -0.64 4.15; H3 0.90 0.02 2.65; H4 -0.22 1.02 3.64; C5 -1.16 -0.59 2.54; O6 -0.92 -1.82 1.97; C7 -2.41 -0.04 2.54; H8 -2.53 0.92 3.05; C9 -3.68 -0.65 2.06; C10 -4.80 -0.51 3.07; H11 -5.72 -1.00 2.70; H12 -5.03 0.56 3.22; H13 -4.54 -0.96 4.05; O14 -3.44 -2.15 1.90; H15 -2.46 -2.28 2.11; Al(s) -0.65 -1.87 0.14; Al(s) -4.11 0.10 0.15; Al(s) -3.59 -2.77 0.08"}, "run_times": ["a search for a fragment's poses with the learned potential PET-MAD (105 atoms): 1,127 s on 16 vCPUs (AMD EPYC).", "relaxations with a learned potential, and not DFT (105 atoms): 30 s on one shared H100.", "rev-vdW-DF2 relaxation of a slab, 6 runs (90 to 105 atoms): 31 to 138 s each on 16 vCPUs (AMD EPYC, Intel Xeon).", "rev-vdW-DF2 single point on a slab, with a search for lower electronic states, 3 runs (90 to 105 atoms): 43 to 650 s each on 16 vCPUs (AMD EPYC, Intel Xeon).", "r²SCAN+rVV10 single point on a slab, with a search for lower electronic states, 2 runs (90 to 105 atoms): 135 to 363 s each on 16 vCPUs (AMD EPYC, Intel Xeon).", "optB88-vdW single point on a slab, with a search for lower electronic states, 2 runs (90 to 105 atoms): 32 to 83 s each on 16 vCPUs (AMD EPYC, Intel Xeon).", "RPBE single point on a slab, with a search for lower electronic states, 2 runs (90 to 105 atoms): 42 to 77 s each on 16 vCPUs (AMD EPYC, Intel Xeon).", "rev-vdW-DF2 force constants of an adsorbate by finite differences in the DFT code, 3 runs (105 atoms): 354 to 926 s each on 16 vCPUs (AMD EPYC, Intel Xeon)."]}